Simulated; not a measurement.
{"formula": "GdY2Cu3In3", "space_group": "Amm2", "property": "Mössbauer parameters", "of": {"nucleus": "155Gd"}, "method": {"name": "r²SCAN", "program": "dft", "known_error": "In our tests its isomer shifts missed 17 measured ones by 0.02 mm/s on average, of a range of 0.7."}, "notes": ["The parameters are for atoms at rest. Velocities are for the γ ray of 86.5 keV. The coupling is eQVzz, for the ground level's tabulated quadrupole moment Q of +1270 mb (Stone, IAEA, INDC(NDS)-0833, 2021).", "The isomer shift is against a source in SmPd₃, from the density at the nucleus by a straight line that is fitted to the measured shifts of 17 sites. Thirteen of those sites are in closely related silicides, and none is in an oxide. In our tests on three metals, Vzz was 0.4 to 1.6 times the measured one.", "Spin–orbit coupling is left out, which can move the gradients at and beside Gd and In. In our tests it moved some heavy elements' by next to nothing, and Bi's in Bi₂Se₃ by over half.", "The gradients are those of the magnetic state, whose order, uneven filling of the orbitals or slight distortion can give a site a gradient or an asymmetry that the structure's symmetry forbids.", "Where the asymmetry is near 1, the signs and Vzz's axis say little.", "The remaining notes are on the crystal's structure and ground state.", "r²SCAN can choose the wrong magnetic order in a metal."], "structure": {"cell": {"a": 3.923, "b": 12.924, "c": 7.477}, "sites": [["Gd", "2a", 0, 0, 0], ["Y", "4d", 0, 0.2053, 0.3836], ["Cu", "2a", 0, 0, 0.588], ["Cu", "4e", 0.5, 0.1674, 0.0884], ["In", "2b", 0.5, 0, 0.3358], ["In", "4e", 0.5, 0.127, 0.7146]], "relaxed_in": "r²SCAN", "starting_structure": "a calculated one from the Open Quantum Materials Database"}, "values": {"sites": {"Gd": {"isomer_shift_mm_per_s": 0.38, "quadrupole_coupling_mm_per_s": -2.09, "Vzz_1e21_V_per_m2": -4.74, "asymmetry": 0.82, "Vzz_axis": "along b"}}}, "ground_state": {"method": "r²SCAN", "program": "dft", "energy_above_hull_meV_per_atom": 0, "magnetic_order": "antiferromagnetic"}, "notes_on_the_results": {"notes": ["No hyperfine field is given, since in our tests at Eu and Gd its contact part was 3 to 8 times the whole measured field."]}, "run_times": {"this_property": ["r²SCAN single point with electric field gradients, 2 runs (18 atoms, spin-polarised): 4.9 min (245 k-points) and 7.7 min (576 k-points) on 16 vCPUs (Intel Xeon)."]}}